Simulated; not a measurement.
{"title": "Selective deposition: binding and first reactions of hexyne [3-hexyne] on hydroxylated monoclinic ZrO₂(-111), with 4.5 bridging OH per nm²", "notation": "A star marks what is bound to the surface. ·H marks a molecule or ligand that has taken up a hydrogen.", "series": [{"series": "Selective deposition: hexyne [3-hexyne] on each surface", "what_changes": "the surface"}, {"series": "Selective deposition: each inhibitor on hydroxylated monoclinic ZrO₂(-111), with 4.5 bridging OH per nm²", "what_changes": "the inhibitor"}], "method": {"slab": "The slab was cut from the bulk crystal, with 3 trilayers, of which the lowest is held. Water was split on it, at places that were sought with the learned potential PET-MAD and ranked in r²SCAN+rVV10. Its back has the same ending, which is held too. For this record DFT relaxed all but the 45 held atoms of the slab's 126 (Zr₃₆H₁₂O₇₈), in a periodic cell of 11.97 by 12.18 Å at 114° (1.33 nm²) that is 32.5 Å high.", "dft": "Plane-wave PAW DFT, with a cutoff of 540 eV (around which the plane waves fade out), the Γ point alone, Gaussian smearing of 0.01 eV and a dipole correction. Each gas is one molecule in a box, at the same cutoff. Structures were converged on r²SCAN+rVV10's own forces, to 0.03 eV/Å unless a doubt says otherwise, by our optimiser, in which a learned potential only chooses the next point. Each energy is then a single point with a search for lower electronic states, magnetic ones included. The values in HSE06-D3(BJ), optB88-vdW, rev-vdW-DF2 and ωB97M-V are such single points on r²SCAN+rVV10's structures, and not those methods' own minima or saddles.", "search_for_poses": "Poses of the whole molecule were proposed by the learned potential PET-MAD-S 1.6.0 and another learned potential, from 240 starts and by brief heating. DFT relaxed 6 of the lowest. The bound state is the lowest that stayed whole, of those and of the reactions' own starts, and a lower one may exist.", "search_for_reactions": "The sorts of reaction were chosen by rule, from the molecule's groups and the face's sites. Each was searched with the potential PET-MAD (PET-MAD-S 1.6, learned from r²SCAN without spin), with D3(BJ) added, from many docked starts at a few sites of each kind and from the lowest poses, by climbing from half-made bonds and by driving them. A second search with a learned potential proposed further paths. DFT followed the likeliest paths of the likeliest sorts, going by their tops and by how firmly their products are held. A product is its own path's, and a lower one may lie at another site. A saddle has a negative curvature in DFT, and was followed down on both sides. No barrier was searched for between the gas, the bound state and a path's own start, unless its outcome or doubts say so. A lower path, or another reaction altogether, may exist.", "warnings": "The optimiser's points go through the program's interface for dynamics, which can warn of a trajectory's energy whenever the search jumps to an unrelated structure. A real change of electronic state at a given structure shows against its single point, and is then listed as a doubt.", "states": "All of these are r²SCAN+rVV10's, unless a key names another method. An atom's number is its place in the cell, and a bonded neighbour is any atom within about 1.3 times the sum of the covalent radii, which at a saddle can be a mere contact. An imaginary wavenumber is from DFT's curvature along a direction that the optimiser's model gave, so its size is a lower limit. A slab's gap and edges are those of the whole thin slab at its k-points, surface states and underside included, so they aren't the material's own. Where a molecule has no bound empty level, its LUMO is a state of its box. The dipole is the whole cell's, and is positive where its positive end is on top. Lists of vibrations hold the other atoms still, and so can give a smaller imaginary one. Positions are those of the molecule and the atoms that hold it, with the vacuum along +z."}, "known_errors": ["This method's transition states missed our check against measurements: r²SCAN+rVV10 put 18 of 19, mostly of small molecules on silicon and metals, lower against the gas than experiments do, and was off by 0.38 eV on average (76% of their mean size, or 3.7 decades in a rate at 250 °C), and rev-vdW-DF2 by 0.30 eV (59%). A second check judged r²SCAN+rVV10's mean errors by pass marks that we fixed beforehand. Its measurements are mostly of small molecules, and its desorptions mostly of weakly bound ones, near 200 K. The 55 free-energy barriers to desorption from metals were 22% off, mostly too high, which passes, but is no better than guessing one value for all (rev-vdW-DF2 was 30% off, mostly too low, and misses). Without Au and Ag r²SCAN+rVV10's error is 32%, which would miss. The 31 on bare oxides and graphite were 18% off, which passes (rev-vdW-DF2 was 29% off, and misses). The 20 prefactors of desorption were 1.5 decades off, mostly too high, which only just passes, but is no better than guessing one value for all. The 16 free-energy barriers to a first reaction on metals were 26% off, mostly too low, which misses (rev-vdW-DF2 was 26% off, mostly too low, and misses). The 14 free-energy barriers to a layer's decomposition on metals were 51% off, mostly too high, which misses, and is no better than guessing one value for all (rev-vdW-DF2 was 50% off, and misses). The worst was four times too high, in a perfect layer that left its fragments no free site, and 3 more layers gave no value. The 10 chances that a precursor reacts at a collision were 4.2 decades off, too high in 8, which misses, and is no better than guessing one value for all (rev-vdW-DF2 was 4.0 decades off, too high in 8, and misses). About half of those references are our estimates from the dose that saturates a face, whereas the calculation is for its best site. The 12 chances that H₂ or CH₄ reacts at a collision with a metal were 1.6 decades off, too high in 12, which passes (rev-vdW-DF2 was 1.0 decades off, too high in 10, and passes). The 43 full layers' densities were 27% off, which misses. On metals the outcome was right for 42 of 43 molecules that react on heating, and 18 of 27 that leave whole, which misses. Another 5 of its slowest cases hadn't ended. No rate was checked for a precursor of Mo, Ru or Hf, on a native oxide, or for any precursor on a layer.", "In r²SCAN+rVV10, 39 bound states moved by 0.02 eV on average (1% of the binding), and by 0.2 eV at most. The tops of 34 fastest reactions moved by 0.11 eV (11% of the barrier): four were lower by 0.1 to 0.5 eV, and three were higher, the worst by 0.8 and 1.2 eV. Once a slower reaction's top fell by 0.5 eV, which made it the fastest. Both searches share their potentials and their rules for sites, so they can miss the same path.", "Outside the rates, energies are electronic ones, extrapolated to no smearing, with no zero-point, thermal or entropy terms and no spin–orbit coupling. They hold for this slab and coverage, and the slab's size wasn't varied for this case.", "The face is one ideal slab, without steps, defects or impurities other than any that its description names, and it carries one such molecule in each cell.", "These are calculated steps on ideal slabs, and no forecast of whether or where a film grows, even where the methods agree. A rule that we built on such steps called 22 of 50 published cases of selective deposition rightly (44%), where always saying “no selectivity” gets 25."], "binding": {"value": {"quantity": "adsorption energy, which is negative where it binds. With its sign turned it's the barrier to desorption, if none lies in the way of adsorption", "eV": {"r²SCAN+rVV10": -0.81, "HSE06-D3(BJ)": -0.95, "optB88-vdW": -0.88, "rev-vdW-DF2": -0.67, "ωB97M-V": -0.86}, "agreement": "The slab's 5 methods with dispersion agree on the sign, and span 0.28 eV, or 35% of r²SCAN+rVV10's value."}, "relaxed_poses_above_the_lowest_in_r²SCAN+rVV10_eV": "0.00, 0.03, 0.04, 0.15, 0.33 (it reacted), 2.06 (it reacted). These are the relaxations' own energies, before any search for a lower magnetic state.", "held_by": "no bond or hydrogen bond, going by distances", "shortest_distances_Å": {"its H to the face's Zr": 2.79}, "states": {"the surface alone": {"bonded_neighbours_Å": {"Zr100": "O79 1.98, O107 2.05, O94 2.09, O113 2.10, O109 2.22, O89 2.32", "Zr102": "O81 1.98, O108 2.05, O96 2.09, O114 2.10, O111 2.22, O88 2.32"}, "bader_charges_e": {"Zr100": 2.64, "Zr102": 2.64}, "gap_eV": {"r²SCAN+rVV10": 4.43, "HSE06-D3(BJ)": 5.56}, "band_edges_from_the_vacuum_eV": {"r²SCAN+rVV10": {"highest_filled": -6.52, "lowest_empty": -2.09}, "HSE06-D3(BJ)": {"highest_filled": -7.22, "lowest_empty": -1.67}}, "dipole_e_Å": 0.0}, "the free molecule": {"bonded_neighbours_Å": {"C127": "H135 1.09, H133 1.09, H134 1.09, C128 1.53", "H133": "C127 1.09", "H142": "C132 1.09"}, "bader_charges_e": {"C127": 0.06, "H133": -0.01, "H142": -0.01}, "homo_lumo_gap_eV": {"r²SCAN+rVV10": 5.93, "HSE06-D3(BJ)": 6.21}}, "the bound molecule": {"bonded_neighbours_Å": {"Zr100": "O79 1.98, O107 2.05, O94 2.09, O113 2.10, O109 2.20, O89 2.31", "Zr102": "O81 1.98, O108 2.04, O96 2.09, O114 2.10, O111 2.22, O88 2.32", "C127": "H135 1.09, H133 1.09, H134 1.09, C128 1.53", "H133": "C127 1.09", "H142": "C132 1.09"}, "bader_charges_e": {"Zr100": 2.64, "Zr102": 2.64, "C127": 0.03, "H133": 0.02, "H142": -0.01, "sum over the atoms from the gas": 0.01}, "gap_eV": {"r²SCAN+rVV10": 4.43, "HSE06-D3(BJ)": 5.47}, "dipole_e_Å": 0.18}}, "vibrations": {"method": "r²SCAN+rVV10, harmonic, with imaginary wavenumbers written as negative", "moving_atoms": "C6H10", "zero_point_energy_less_the_reactants_eV": 0.02, "wavenumbers_per_cm": [3102, 3098, 3096, 3089, 3033, 3027, 3021, 3011, 2999, 2989, 2307, 1512, 1511, 1484, 1481, 1466, 1455, 1393, 1375, 1349, 1336, 1293, 1277, 1159, 1103, 1082, 1076, 1066, 994, 922, 784, 758, 694, 550, 421, 393, 303, 251, 216, 198, 127, 122, 107, 93, 76, 47, 41, 33]}, "positions_Å": "O79 5.21 10.30 12.44; O81 10.86 6.58 12.44; O88 8.76 7.45 13.69; O89 3.12 11.16 13.69; O94 7.26 11.29 14.28; O96 12.91 7.59 14.26; Zr100 5.27 10.67 14.38; Zr102 10.93 6.96 14.38; O107 4.86 12.64 14.80; O108 10.51 8.93 14.76; O109 6.50 8.90 14.81; O111 12.17 5.20 14.88; O113 3.99 9.18 15.13; O114 9.65 5.46 15.12; C127 10.75 7.65 17.95; C128 9.45 6.87 18.19; C129 8.26 7.69 18.13; C130 7.25 8.36 18.10; C131 6.01 9.12 18.10; C132 6.18 10.60 17.75; H133 10.70 8.23 17.03; H134 11.60 6.96 17.91; H135 10.93 8.36 18.76; H136 9.49 6.37 19.16; H137 9.37 6.07 17.44; H138 5.30 8.67 17.40; H139 5.54 9.03 19.09; H140 6.79 11.12 18.49; H141 5.21 11.10 17.70; H142 6.69 10.72 16.79"}, "reactions": [{"sort": "addition of the face's O–H across its C≡C bond", "equation": "O–H* + hexyne → O–(hexyne·H)*", "outcome": "DFT's search first gave a path at whose start the molecule's C had already bonded to the face. DFT drove that back, to a minimum at about -0.70 eV in r²SCAN+rVV10, and the saddle on that way is the one given. The rest of the path has a saddle 0.23 eV lower in r²SCAN+rVV10, and any doubts or notes on a saddle are that part's. The other proposed paths weren't followed again. Another proposed path has a saddle 0.34 eV lower in r²SCAN+rVV10, but was passed over, as its product was poorer or its other stages higher or not found. The product has a lower form, which a learned potential found and DFT relaxed, and the way to it wasn't calculated. The reaction energy is that form's.", "doubts": ["Some of these results are doubtful; see the notes after them."], "values": [{"quantity": "barrier, from the bound molecule to the highest saddle", "eV": {"r²SCAN+rVV10": 1.13, "HSE06-D3(BJ)": 1.24, "optB88-vdW": 1.15, "rev-vdW-DF2": 1.1, "ωB97M-V": 1.28}, "agreement": "The slab's 5 methods with dispersion span 0.18 eV, or 16% of r²SCAN+rVV10's value."}, {"quantity": "energy of the highest saddle, from the reactants apart", "eV": {"r²SCAN+rVV10": 0.32, "HSE06-D3(BJ)": 0.29, "optB88-vdW": 0.27, "rev-vdW-DF2": 0.43, "ωB97M-V": 0.43}, "agreement": "The slab's 5 methods with dispersion agree on the sign, and span 0.16 eV, or 50% of r²SCAN+rVV10's value."}, {"quantity": "reaction energy with all the products on the surface, from the reactants apart", "eV": {"r²SCAN+rVV10": -1.25, "HSE06-D3(BJ)": -1.45, "optB88-vdW": -1.2, "rev-vdW-DF2": -1.1, "ωB97M-V": -1.09}, "agreement": "The slab's 5 methods with dispersion agree on the sign, and span 0.36 eV, or 29% of r²SCAN+rVV10's value."}], "states": [{"state": "the saddle", "lengths_Å": {"O107–C130": 2.04}, "imaginary_wavenumber_per_cm": 255, "bonded_neighbours_Å": {"O107": "Zr100 2.24, Zr97 2.28, Zr103 2.32", "C130": "C129 1.26, C131 1.46, Zr103 2.89"}, "bader_charges_e": {"O107": -1.26, "C130": -0.33}, "gap_eV": {"r²SCAN+rVV10": 4.01, "HSE06-D3(BJ)": 4.98}, "dipole_e_Å": 0.52}, {"state": "the settled product", "bonded_neighbours_Å": {"O107": "C130 1.36, Zr100 2.29, Zr97 2.46, Zr103 2.53", "O117": "Zr91 1.99, Zr103 2.00", "H123": "C129 1.09", "C129": "H123 1.09, C130 1.36, C128 1.50, Zr103 2.74", "C130": "C129 1.36, C131 1.50, O107 1.36, Zr103 2.73"}, "bader_charges_e": {"O107": -1.31, "O117": -1.23, "H123": 0.0, "C129": -0.14, "C130": 0.52}, "gap_eV": {"r²SCAN+rVV10": 4.15, "HSE06-D3(BJ)": 5.11}, "dipole_e_Å": 0.18}], "vibrations_at_its_top": {"method": "r²SCAN+rVV10, harmonic, with imaginary wavenumbers written as negative", "moving_atoms": "C6H10O", "zero_point_energy_less_the_reactants_eV": 0.0, "wavenumbers_per_cm": [3116, 3111, 3106, 3094, 3026, 3024, 3020, 3002, 2987, 2967, 1938, 1496, 1493, 1480, 1476, 1452, 1448, 1394, 1392, 1337, 1325, 1296, 1266, 1112, 1094, 1088, 1080, 1071, 1015, 924, 786, 771, 750, 584, 518, 441, 397, 371, 334, 324, 288, 260, 193, 169, 136, 97, 84, 76, 48, 28, -240]}, "positions_Å": {"the saddle": "Zr97 7.68 2.17 14.26; Zr100 10.23 -0.38 14.40; Zr103 10.78 3.66 14.77; O107 9.70 1.65 15.18; C127 10.82 5.73 18.04; C128 10.96 4.23 18.29; C129 10.45 3.33 17.20; C130 10.05 2.14 17.12; C131 9.68 0.86 17.71; C132 8.19 0.55 17.66; H133 11.46 6.03 17.21; H134 11.13 6.28 18.93; H135 9.80 6.00 17.80; H136 10.47 3.96 19.23; H137 12.02 3.99 18.42; H138 10.26 0.03 17.27; H139 10.01 0.92 18.76; H140 7.61 1.33 18.17; H141 7.97 -0.41 18.11; H142 7.87 0.53 16.61", "the settled product": "Zr97 7.56 2.00 14.40; Zr100 10.26 -0.53 14.37; Zr103 10.92 3.66 14.78; O107 9.77 1.48 15.35; H123 8.96 3.58 16.57; C127 11.11 4.69 18.33; C128 10.08 3.56 18.47; C129 9.69 2.99 17.14; C130 10.11 1.81 16.62; C131 10.92 0.80 17.36; C132 10.02 -0.21 18.08; H133 12.03 4.31 17.86; H134 11.37 5.11 19.30; H135 10.72 5.49 17.71; H136 9.19 3.95 18.97; H137 10.48 2.78 19.11; H138 11.58 0.29 16.65; H139 11.59 1.30 18.06; H140 9.44 0.28 18.86; H141 10.62 -0.99 18.55; H142 9.32 -0.70 17.39"}, "notes_on_the_results": {"doubts": ["Its top is that of an earlier step, on the one way that DFT traced back from its path's start, and another way might be lower."]}}, {"sort": "a reaction in which its C bonds to the face's O", "equation": "hexyne → C₆H₁₀*, with new covalent bonds", "outcome": "All the structures that it had calculated, on any proposed path, were then linked to their near neighbours. The top that is given is the highest structure on the lowest such chain from the whole molecule to a product of this sort, perhaps at another site. That product is the one given on the surface. Any doubts or notes on a saddle or a path are the first search's.", "doubts": ["Its top is the highest structure on the lowest way through all that DFT's search calculated, and may be no true saddle."], "values": [{"quantity": "barrier, from the bound molecule to the approximate top", "eV": {"r²SCAN+rVV10": 1.13, "HSE06-D3(BJ)": 1.24, "optB88-vdW": 1.15, "rev-vdW-DF2": 1.1, "ωB97M-V": 1.28}, "agreement": "The slab's 5 methods with dispersion span 0.18 eV, or 16% of r²SCAN+rVV10's value."}, {"quantity": "energy of the approximate top, from the reactants apart", "eV": {"r²SCAN+rVV10": 0.32, "HSE06-D3(BJ)": 0.29, "optB88-vdW": 0.27, "rev-vdW-DF2": 0.43, "ωB97M-V": 0.43}, "agreement": "The slab's 5 methods with dispersion agree on the sign, and span 0.16 eV, or 50% of r²SCAN+rVV10's value."}, {"quantity": "reaction energy with all the products on the surface, from the reactants apart", "eV": {"r²SCAN+rVV10": -0.61, "HSE06-D3(BJ)": -0.88, "optB88-vdW": -0.5, "rev-vdW-DF2": -0.42, "ωB97M-V": -0.56}, "agreement": "The slab's 5 methods with dispersion agree on the sign, and span 0.46 eV, or 75% of r²SCAN+rVV10's value."}], "notes": ["Where two minima follow each other on the path, the saddle between them wasn't located. They can differ in conformation or in bonding."], "states": [{"state": "the approximate top", "lengths_Å": {"C130–O107": 2.04, "C129–Zr103": 2.47}, "bonded_neighbours_Å": {"Zr103": "O82 2.06, O111 2.13, O114 2.13, O86 2.18, O117 2.25, O107 2.32, C129 2.47, C130 2.89", "O107": "Zr100 2.24, Zr97 2.28, Zr103 2.32", "C129": "C130 1.26, C128 1.50, Zr103 2.47", "C130": "C129 1.26, C131 1.46, Zr103 2.89"}, "bader_charges_e": {"Zr103": 2.65, "O107": -1.26, "C129": -0.08, "C130": -0.33}, "gap_eV": {"r²SCAN+rVV10": 4.01, "HSE06-D3(BJ)": 4.98}, "dipole_e_Å": 0.52}, {"state": "the products together on the surface", "bonded_neighbours_Å": {"Zr103": "O111 2.04, O82 2.09, O114 2.11, O86 2.22, O117 2.24, C129 2.32", "O107": "C130 1.41, Zr100 2.26, Zr97 2.33", "C129": "C130 1.34, C128 1.50, Zr103 2.32", "C130": "C129 1.34, C131 1.50, O107 1.41"}, "bader_charges_e": {"Zr103": 2.58, "O107": -1.3, "C129": -0.37, "C130": 0.32}, "gap_eV": {"r²SCAN+rVV10": 3.52, "HSE06-D3(BJ)": 4.45}, "dipole_e_Å": 0.19}]}], "rates": {"about": "Rates are by transition-state theory, from each named method's energies on r²SCAN+rVV10's structures, with a value for each temperature. The spread is the range of the methods' logarithms. rev-vdW-DF2 and optB88-vdW are close kin, so their agreement shows little. Gases are ideal, with their translation, rigid rotation, symmetry number and spin. Calculated vibrations are r²SCAN+rVV10's harmonic ones, of the whole molecule and of the surface's light atoms that it engages. A small imaginary one counts as real, and any under 50 cm⁻¹ is raised to that. Every site is taken to cover 0.2 nm², to match the calculated one, to ignore its neighbours and to trap each molecule that strikes it while it's empty. Desorption follows from that by detailed balance. “At once” marks a constant over kT/h, about 10¹³ s⁻¹, where this theory fails and no spread is given. A reaction's rate is how fast an unreacted site is converted for good, if that were its only reaction. A product can fall back until its by-product leaves, or until a further step uses it up, which is assumed to take a second. Only the time that a site spends unreacted is counted, so a rate can exceed that step's. The rate includes the wait for a molecule, so it can't exceed the collisions, and methods that all reach that limit may still differ on the barrier. Tunnelling, other conformers and a weakly bound molecule's free gliding are left out, so the spread isn't the whole error. These are single steps on an ideal face, and not rates of growth.", "celsius": [150, 250, 350, 450], "gas_pressure_Pa": 10, "log10_collisions_with_a_site_per_second": [4.5, 4.4, 4.4, 4.3], "the_whole_molecule": {"vibrations": "calculated", "entropy_of_adsorption_J_per_mol_K_at_250_C_and_1_bar": -170, "desorption": {"log10_prefactor_per_second_at_250_C": 17.1, "arrhenius_activation_energy_eV_at_250_C": {"r²SCAN+rVV10": 0.71, "rev-vdW-DF2": 0.57, "optB88-vdW": 0.78, "HSE06-D3(BJ)": 0.85, "ωB97M-V": 0.76}, "log10_rate_constant_per_second": {"r²SCAN+rVV10": [8.6, 10.2, 11.3, 12.1], "rev-vdW-DF2": [10.2, 11.6, 12.4, 13.0], "optB88-vdW": [7.7, 9.5, 10.7, 11.6], "HSE06-D3(BJ)": [6.9, 8.9, 10.2, 11.1], "ωB97M-V": [8.0, 9.8, 10.9, 11.7], "spread": [3.3, 2.7, 2.2, 1.9]}}, "log10_share_of_sites_taken_if_it_did_not_react": {"r²SCAN+rVV10": [-4.1, -5.8, -7.0, -7.7], "rev-vdW-DF2": [-5.8, -7.2, -8.1, -8.7], "optB88-vdW": [-3.3, -5.1, -6.4, -7.2], "HSE06-D3(BJ)": [-2.5, -4.5, -5.8, -6.8], "ωB97M-V": [-3.6, -5.4, -6.6, -7.4], "spread": [3.3, 2.7, 2.3, 1.9]}}, "reactions": [{"equation": "O–H* + hexyne → O–(hexyne·H)*", "note": "By r²SCAN+rVV10 at 350 °C its product mostly falls back, so its rate rests on the assumed further step, and would be higher if that is quicker.", "vibrations": "calculated", "over_its_transition_state_from_the_bound_molecule": {"log10_prefactor_per_second_at_250_C": 11.9, "arrhenius_activation_energy_eV_at_250_C": {"r²SCAN+rVV10": 1.1, "rev-vdW-DF2": 1.08, "optB88-vdW": 1.12, "HSE06-D3(BJ)": 1.22, "ωB97M-V": 1.26}, "log10_rate_constant_per_second": {"r²SCAN+rVV10": [-1.2, 1.3, 3.0, 4.3], "rev-vdW-DF2": [-0.9, 1.6, 3.2, 4.4], "optB88-vdW": [-1.4, 1.1, 2.9, 4.1], "HSE06-D3(BJ)": [-2.5, 0.2, 2.1, 3.5], "ωB97M-V": [-3.0, -0.2, 1.8, 3.2], "spread": [2.1, 1.8, 1.4, 1.2]}}, "log10_reverse_rate_constant_per_second": {"r²SCAN+rVV10": [-4.0, -0.5, 1.8, 3.6], "rev-vdW-DF2": [-3.6, -0.2, 2.1, 3.8], "optB88-vdW": [-2.8, 0.4, 2.7, 4.3], "HSE06-D3(BJ)": [-6.0, -2.2, 0.4, 2.4], "ωB97M-V": [-3.3, 0.0, 2.3, 4.0], "spread": [3.2, 2.6, 2.3, 1.9]}, "log10_rate_of_first_reaching_its_product_per_site_per_second": {"r²SCAN+rVV10": [-5.3, -4.5, -3.9, -3.5], "rev-vdW-DF2": [-6.7, -5.6, -4.8, -4.3], "optB88-vdW": [-4.7, -4.0, -3.5, -3.1], "HSE06-D3(BJ)": [-5.0, -4.2, -3.7, -3.3], "ωB97M-V": [-6.6, -5.5, -4.8, -4.2], "spread": [2.0, 1.6, 1.3, 1.2]}, "log10_rate_per_site_per_second_if_it_were_the_only_reaction": {"r²SCAN+rVV10": [-5.3, -4.6, -5.8, -7.0], "rev-vdW-DF2": [-6.7, -5.8, -7.0, -8.1], "optB88-vdW": [-4.7, -4.6, -6.2, -7.4], "HSE06-D3(BJ)": [-5.0, -4.2, -4.3, -5.6], "ωB97M-V": [-6.6, -5.9, -7.1, -8.2], "spread": [2.0, 1.7, 2.8, 2.6]}}, {"equation": "hexyne → C₆H₁₀*, with new covalent bonds", "note": "An approximate top stands in for its transition state, so its rate is rough. By r²SCAN+rVV10 at 150 °C its product mostly falls back, so its rate rests on the assumed further step, and would be higher if that is quicker.", "vibrations": "calculated", "over_its_transition_state_from_the_bound_molecule": {"log10_prefactor_per_second_at_250_C": 11.9, "log10_rate_constant_per_second": {"r²SCAN+rVV10": [-1.2, 1.3, 3.0, 4.3], "rev-vdW-DF2": [-0.9, 1.6, 3.2, 4.4], "optB88-vdW": [-1.4, 1.1, 2.9, 4.1], "HSE06-D3(BJ)": [-2.5, 0.2, 2.1, 3.5], "ωB97M-V": [-3.0, -0.2, 1.8, 3.2], "spread": [2.1, 1.8, 1.4, 1.2]}}, "log10_rate_per_site_per_second_if_it_were_the_only_reaction": {"r²SCAN+rVV10": [-8.1, -9.4, -10.2, -10.8], "rev-vdW-DF2": [-10.3, -11.1, -11.6, -12.0], "optB88-vdW": [-9.4, -10.4, -11.0, -11.5], "HSE06-D3(BJ)": [-5.2, -6.7, -8.0, -8.8], "ωB97M-V": [-8.7, -9.8, -10.6, -11.1], "spread": [5.1, 4.4, 3.6, 3.2]}}]}, "notes_on_the_results": {"doubts": ["Every OH bridges two Zr, whereas half of those on the like face of HfO₂ are terminal, so the two differ in their sites as well as their cation."]}, "run_times": ["placing of the adsorbate's starts, by geometry alone: 5 s on 4 vCPUs (AMD EPYC).", "relaxations with a learned potential, and not DFT, 2 runs (142 atoms): 2 to 41 s each on one shared H100.", "anneals by molecular dynamics, and relaxations with a learned potential, and not DFT, 3 runs (142 atoms): 41 to 59 s each on one shared H100.", "search for poses with the learned potential PET-MAD-S 1.6.0 and D3 (142 atoms): 1,763 s on 16 vCPUs (AMD EPYC).", "r²SCAN+rVV10 relaxation, with the learned potential PET-MAD choosing the steps, 13 runs (126 to 142 atoms): 37 to 293 s each on 16 vCPUs (AMD EPYC).", "r²SCAN+rVV10 single point, with a search for lower electronic states, 16 runs (126 to 142 atoms): 90 to 370 s each on 16 vCPUs (AMD EPYC, Intel Xeon).", "r²SCAN+rVV10 relaxation of a molecule in the DFT code, with the learned potential PET-MAD choosing the steps (16 atoms): 26 s on 8 vCPUs (AMD EPYC).", "r²SCAN+rVV10 single point of a molecule in the DFT code, with a search for lower electronic states (16 atoms): 35 s on 8 vCPUs (AMD EPYC).", "search for the step's paths with the learned potential PET-MAD and D3(BJ) (142 atoms): 8,042 s on 16 vCPUs (AMD EPYC).", "first guesses at the step's saddles with the learned potential PET-MAD and D3(BJ) (142 atoms): 632 s on 16 vCPUs (AMD EPYC).", "searches for saddles and their ends with a learned potential, and not DFT, 3 runs (142 atoms): 24 to 339 s each on one shared H100.", "turning groups about their bonds, with no energies: 4 s on 4 vCPUs (AMD EPYC).", "checks of the proposed structures with the learned potential PET-MAD and D3(BJ) (142 atoms): 624 s on 8 vCPUs (AMD EPYC).", "r²SCAN+rVV10 search for saddles and their ends in the DFT code, with the learned potential PET-MAD choosing the steps, 3 runs (142 atoms): 1,399 to 3,347 s each on 16 vCPUs (AMD EPYC, Intel Xeon).", "rev-vdW-DF2 single point, with a search for lower electronic states, 5 runs (126 to 142 atoms): 57 to 236 s each on 16 vCPUs (AMD EPYC, Intel Xeon).", "optB88-vdW single point, with a search for lower electronic states, 5 runs (126 to 142 atoms): 43 to 106 s each on 16 vCPUs (AMD EPYC).", "HSE06-D3(BJ) single point, with a search for lower electronic states (142 atoms): 20 s on one H100.", "ωB97M-V single point, with a search for lower electronic states, 3 runs (126 to 142 atoms): 48 to 56 s each on one H200.", "rev-vdW-DF2 single point of a molecule in the DFT code, with a search for lower electronic states (16 atoms): 27 s on 8 vCPUs (AMD EPYC).", "optB88-vdW single point of a molecule in the DFT code, with a search for lower electronic states (16 atoms): 27 s on 8 vCPUs (AMD EPYC).", "HSE06-D3(BJ) single point of a molecule in the DFT code, with a search for lower electronic states (16 atoms): 35 s on 8 vCPUs (AMD EPYC).", "ωB97M-V single point of a molecule in the DFT code, with a search for lower electronic states (16 atoms): 96 s on 8 vCPUs (AMD EPYC).", "HSE06-D3(BJ) single point, with a search for lower electronic states, 2 runs (126 to 142 atoms): 20 to 21 s each on one H200.", "rev-vdW-DF2 single points on 3 structures in the DFT code, with a search for lower electronic states, 2 runs (142 atoms): 178 to 250 s each on 16 vCPUs (AMD EPYC).", "optB88-vdW single points on 3 structures in the DFT code, with a search for lower electronic states, 2 runs (142 atoms): 221 to 306 s each on 16 vCPUs (AMD EPYC).", "HSE06-D3(BJ) single points on 3 structures in the DFT code, with a search for lower electronic states (142 atoms): 64 s on one H100.", "ωB97M-V single points on 3 structures in the DFT code, with a search for lower electronic states (142 atoms): 137 s on one H100.", "HSE06-D3(BJ) single points on 3 structures in the DFT code, with a search for lower electronic states (142 atoms): 63 s on one H200.", "ωB97M-V single points on 3 structures in the DFT code, with a search for lower electronic states (142 atoms): 130 s on one H200.", "r²SCAN+rVV10 force constants by finite differences in the DFT code, 12 runs (126 to 142 atoms): 80 to 1,877 s each on 16 vCPUs (AMD EPYC, Intel Xeon).", "r²SCAN+rVV10 force constants by finite differences in the DFT code (16 atoms): 436 s on 8 vCPUs (AMD EPYC).", "HSE06-D3(BJ) single point, with a search for lower electronic states, 2 runs (142 atoms): 480 to 504 s each on 16 vCPUs (AMD EPYC, Intel Xeon).", "ωB97M-V single point, with a search for lower electronic states, 2 runs (142 atoms): 1,635 to 5,682 s each on 16 vCPUs (AMD EPYC, Intel Xeon)."]}